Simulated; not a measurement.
{"subject": "A step of wet etching: the Si–N bond of Si(OH)₃–NHSiH₃, attacked in water by H₂SO₄, with 3 further water molecules", "context": "The cluster is a free molecule that stands for one site of silicon nitride, with no lattice to hold it. The etchant is met in hot sulfuric acid. Clusters and etchants are crossed systematically, so this needn't be a workable etch, and one step's rate isn't a film's etch rate.", "cluster_smiles": "O[Si:1](O)(O)[NH:2][SiH3]", "etchant_smiles": "[OH:3]S(O)(=O)=O", "numbered_atoms": "1 is the centre, 2 leaves it, and 3 or an atom like it attacks. Protons on N, O, S and halogens are free to move, so the names are of the starting forms.", "total_charge": 0, "method": {"search": "A learned potential (OrbMol-v2), with a correction for the solvent that we fitted to DFT, searched at random for the complexes, intermediates and saddles, with protons passing directly or by way of the other molecules. It kept only paths on which the named etchant breaks the named bond, though a water may bind the centre too, and which leave the cluster's other bonds whole. So an attack by another of the molecules, on another bond or on a capping group may be faster. Most of that search ran on a quicker network that we taught to copy the potential, which then refined the lowest. All structures are closed shells, so no path by way of radicals, or of the solid's own electrons and holes, was searched.", "structures_and_vibrations": "B3LYP-D4 in PySCF, in a C-PCM continuum of water with SMD's radii (but at least 2 Å for metals), then converged the lowest candidates, followed each saddle downhill to both its ends by relaxations in short steps, and gave the vibrations, by differences of its forces. Its basis is def2-SVP on H to F, and def2-TZVP on heavier atoms without the main groups' f functions, with diffuse functions on N, chalcogens and halogens. Every structure, vibration and energy here is from DFT or beyond. ", "energies": "Final energies are single points by PySCF, in the def2-TZVPD basis with density fitting, in SMD's continuum of water at 25 °C, with SMD18's radii for Br and I and at least 2 Å for each metal. Elements past Kr have def2's scalar-relativistic core potentials, and there is no other relativity, no spin–orbit coupling and no counterpoise correction. The second continuum is C-PCM, with 1.2 times the van der Waals radii (1.32 Å for H, and at least 2.4 Å for metals) and no surface tensions. The values in a vacuum are on the same structures. There most ions with two or more negative charges don't bind their last electrons, which only the basis holds in. CCSD(T) is a composite estimate of its basis limit in a vacuum, with ωB97M-V's solvation energy added: Hartree–Fock in quadruple zeta, MP2's correlation extrapolated from triple and quadruple zeta (both by PySCF), and Psi4's DLPNO-CCSD(T) less its local MP2 in triple zeta, with its normal cut-offs, but for a tight one on pairs and looser ones on triples. The bases are jun-cc-pV(n+d)Z for H, B to F and Al to Cl, cc-pwCVnZ for the d block, and aug-cc-pwCVnZ less its highest diffuse shell for the heavier p block, with core potentials from Cu on. The d block's outer cores and the heavier p block's d shells are correlated, and other cores are frozen. On 14 small reactions of ours, the local approximation was 0.014 eV (0.6% of their mean size) from canonical CCSD(T) on average, and at most 0.04 eV (3%), and bound every complex a little too weakly.", "charges_and_bond_orders": "Charges, Wiberg's bond orders (both in intrinsic atomic orbitals) and frontier levels are ωB97M-V's in SMD. Atoms are numbered by their lines in that point's own structure, and angles are in degrees.", "free_energies": "A free energy adds to each method's energy the zero-point and thermal terms of a rigid rotor and harmonic oscillator, with Grimme's free-rotor entropy for soft modes, at 1 mol/L. Each state is the lowest arrangement that was found for it, with no symmetry number or entropy of conformers, so values are for one bond. Changes of conformer and of hydrogen bonds, the moves of protons away from an intermediate's centre or within the reactants' and products' complexes, and a metal's uptake of water are all taken to be fast.", "barriers_and_rates": "The barrier is the largest rise in free energy along the path, from the separate reactants, their complex, or any intermediate that is reached before that rise's top. B3LYP-D4, with estimated thermal terms, judges which minima off the path are so reached. But where such a minimum seemed deep enough to raise the barrier, and its way in lay within about 30 kJ/mol of that top, ωB97M-V at 25 °C settles it for all methods. Every method's barrier is along the path that is lowest by ωB97M-V, which needn't be its own lowest. Rates are Eyring's, with no tunnelling or recrossing. The continuum is that of pure water at 25 °C at every temperature, which is a rough stand-in for a hot or concentrated bath, and its own entropy is counted in the energy. Bringing molecules together costs a gas's entropy here, so a barrier from the separate reactants probably grows too fast with temperature, by roughly 15 kJ/mol in 100 K, and these rates give no reliable activation energy."}, "known_errors": "These calculations missed their check against measurements, in every method. On 31 measured rates of molecules in water, ωB97M-V's barriers are 13 kJ/mol (17%) off on average, which is over a hundredfold in rate. It orders 49 of 53 clearly different pairs of molecules' rates rightly, but its differences are about as far off as the measured ones are large. Against 19 etch rates of Si, Ge and their compounds, each taken as one site's barrier, it's 27 kJ/mol (30%) off, and orders only 16 of 21 clear pairs rightly, so it doesn't predict selectivities. Its 22 activation energies are 30 kJ/mol (51%) too low on average. No molecule tested an oxidation, fluoride's attack on Si, or any bond of Si or Ge but Si–O, and nothing tested HfO₂, ZrO₂, a low-k film or any III–V compound but AlN. For Si–N bonds, ωB97M-V's barriers are 38 kJ/mol (40%) too low on average against six etch rates of silicon nitride, and they wrongly make it faster than silica in dilute HF. In our own tests, three new searches in place of the one, with an earlier and less thorough way of following them up, moved 102 barriers by 4 kJ/mol (6%) on average, 13 of them by over 10, and by at most 26. Converging and vibrating the structures again in a triple-zeta basis on every atom moved 21 smaller cases' barriers by 1.2 kJ/mol (1.4%) on average, and by at most 4. The forces leave out the grid's response. Adding it, on a finer grid, moved 34 structures' free energies by 0.3 kJ/mol on average (0.4% of a typical barrier), and by at most 3.", "separate_reactants": {"about": "The zero of every level is the cluster alone at 1 mol/L, and the etchant together with its waters at 1 mol/L, each in the continuum. That leaves out the coming together of HSO₄⁻ and H₃O⁺ from a dilute bath, whose free energy is +21 kJ/mol by ωB97M-V at 1 mol/L, from three waters round each.", "cluster": {"centre": "Si2", "centre's_charge": 1.91, "centre's_neighbours": [{"atoms": "Si2–N5", "group": "NH(Si), which leaves", "length_ang": 1.702, "bond_order": 0.78, "charge": -1.22, "hydrogen_bonds_accepted": 0}, {"atoms": "Si2–O1", "group": "OH", "length_ang": 1.643, "bond_order": 0.74, "charge": -0.91, "hydrogen_bonds_accepted": 0, "angle_from_the_leaving_atom": 114}, {"atoms": "Si2–O3", "group": "OH", "length_ang": 1.643, "bond_order": 0.74, "charge": -0.91, "hydrogen_bonds_accepted": 0, "angle_from_the_leaving_atom": 103}, {"atoms": "Si2–O4", "group": "OH", "length_ang": 1.643, "bond_order": 0.74, "charge": -0.91, "hydrogen_bonds_accepted": 0, "angle_from_the_leaving_atom": 115}], "highest_filled_eV": -9.897, "lowest_empty_eV": 0.642}, "etchant_with_its_waters": {"molecules": "HSO₄⁻ + H₃O⁺ + 2 H₂O", "highest_filled_eV": -10.471, "imaginary_modes_counted_as_real_per_cm": ["7i"]}}, "mechanism": "associative: the centre takes a new group, and the bond breaks afterwards", "lowest_path_found": [{"point": "the reactants' complex", "molecules": "Si₂H₈NO₃⁺ + HSO₄⁻ + 3 H₂O", "free_energy_at_25_C_kJ_per_mol": {"ωB97M-V": 7.0, "PBE0-D3(BJ)": -0.1, "r²SCAN-D4": 3.4, "LC-ωPBE-D3(BJ)": 6.1, "ωB97M-V in C-PCM": -6.7}, "energy_without_thermal_terms_by_ωB97M-V_kJ_per_mol": -62.0, "centre": "Si2", "centre's_charge": 1.94, "centre's_neighbours": [{"atoms": "Si2–N5", "group": "NH₂(Si), which leaves", "length_ang": 1.832, "bond_order": 0.54, "charge": -0.98, "hydrogen_bonds_accepted": 0}, {"atoms": "Si2–O1", "group": "OH", "length_ang": 1.611, "bond_order": 0.82, "charge": -0.92, "hydrogen_bonds_accepted": 0, "angle_from_the_leaving_atom": 107}, {"atoms": "Si2–O3", "group": "OH", "length_ang": 1.607, "bond_order": 0.82, "charge": -0.93, "hydrogen_bonds_accepted": 0, "angle_from_the_leaving_atom": 106}, {"atoms": "Si2–O4", "group": "OH", "length_ang": 1.621, "bond_order": 0.78, "charge": -0.9, "hydrogen_bonds_accepted": 0, "angle_from_the_leaving_atom": 107}]}, {"point": "saddle 1", "what": "Between the two ends of its descents, Si2–O11 forms.", "unstable_mode_per_cm": "139i", "that_mode_mostly_changes": ["Si2–O11"], "free_energy_at_25_C_kJ_per_mol": {"ωB97M-V": 29.0, "PBE0-D3(BJ)": 28.8, "r²SCAN-D4": 25.9, "LC-ωPBE-D3(BJ)": 29.6, "ωB97M-V in C-PCM": 23.0}, "energy_without_thermal_terms_by_ωB97M-V_kJ_per_mol": -48.8, "centre": "Si2", "centre's_charge": 1.87, "centre's_neighbours": [{"atoms": "Si2–N5", "group": "NH₂(Si), which leaves", "length_ang": 1.879, "bond_order": 0.5, "charge": -0.94, "hydrogen_bonds_accepted": 0}, {"atoms": "Si2–O1", "group": "OH", "length_ang": 1.62, "bond_order": 0.8, "charge": -0.91, "hydrogen_bonds_accepted": 0, "angle_from_the_leaving_atom": 95}, {"atoms": "Si2–O3", "group": "OH", "length_ang": 1.635, "bond_order": 0.74, "charge": -0.9, "hydrogen_bonds_accepted": 1, "angle_from_the_leaving_atom": 95}, {"atoms": "Si2–O4", "group": "OH", "length_ang": 1.635, "bond_order": 0.77, "charge": -0.9, "hydrogen_bonds_accepted": 0, "angle_from_the_leaving_atom": 94}, {"atoms": "Si2–O11", "group": "O(S)", "length_ang": 2.314, "bond_order": 0.23, "charge": -0.99, "hydrogen_bonds_accepted": 1, "angle_from_the_leaving_atom": 177}]}, {"point": "intermediate 1", "what": "an adduct", "molecules": "Si₂H₈NSO₇⁻ + H₃O⁺ + 2 H₂O", "free_energy_at_25_C_kJ_per_mol": {"ωB97M-V": 1.8, "PBE0-D3(BJ)": 1.3, "r²SCAN-D4": -1.3, "LC-ωPBE-D3(BJ)": -0.2, "ωB97M-V in C-PCM": 1.2}, "energy_without_thermal_terms_by_ωB97M-V_kJ_per_mol": -82.7, "centre": "Si2", "centre's_charge": 1.85, "centre's_neighbours": [{"atoms": "Si2–N5", "group": "NH₂(Si), which leaves", "length_ang": 1.962, "bond_order": 0.43, "charge": -0.93, "hydrogen_bonds_accepted": 0}, {"atoms": "Si2–O1", "group": "OH", "length_ang": 1.681, "bond_order": 0.66, "charge": -0.87, "hydrogen_bonds_accepted": 1, "angle_from_the_leaving_atom": 87}, {"atoms": "Si2–O3", "group": "OH", "length_ang": 1.655, "bond_order": 0.73, "charge": -0.91, "hydrogen_bonds_accepted": 0, "angle_from_the_leaving_atom": 87}, {"atoms": "Si2–O4", "group": "OH", "length_ang": 1.667, "bond_order": 0.71, "charge": -0.89, "hydrogen_bonds_accepted": 1, "angle_from_the_leaving_atom": 89}, {"atoms": "Si2–O11", "group": "O(S)", "length_ang": 1.808, "bond_order": 0.52, "charge": -0.95, "hydrogen_bonds_accepted": 0, "angle_from_the_leaving_atom": 176}]}, {"point": "saddle 2", "what": "Between the two ends of its descents, Si2–N5 breaks.", "unstable_mode_per_cm": "129i", "that_mode_mostly_changes": ["Si2–N5"], "free_energy_at_25_C_kJ_per_mol": {"ωB97M-V": 19.1, "PBE0-D3(BJ)": 22.1, "r²SCAN-D4": 18.3, "LC-ωPBE-D3(BJ)": 23.7, "ωB97M-V in C-PCM": 15.5}, "energy_without_thermal_terms_by_ωB97M-V_kJ_per_mol": -53.6, "centre": "Si2", "centre's_charge": 1.9, "centre's_neighbours": [{"atoms": "Si2–N5", "group": "NH₂(Si), which leaves", "length_ang": 2.567, "bond_order": 0.16, "charge": -0.99, "hydrogen_bonds_accepted": 0}, {"atoms": "Si2–O1", "group": "OH", "length_ang": 1.635, "bond_order": 0.77, "charge": -0.9, "hydrogen_bonds_accepted": 0, "angle_from_the_leaving_atom": 83}, {"atoms": "Si2–O3", "group": "OH", "length_ang": 1.623, "bond_order": 0.77, "charge": -0.91, "hydrogen_bonds_accepted": 0, "angle_from_the_leaving_atom": 79}, {"atoms": "Si2–O4", "group": "OH", "length_ang": 1.651, "bond_order": 0.71, "charge": -0.89, "hydrogen_bonds_accepted": 1, "angle_from_the_leaving_atom": 79}, {"atoms": "Si2–O11", "group": "O(S)", "length_ang": 1.721, "bond_order": 0.59, "charge": -0.95, "hydrogen_bonds_accepted": 0, "angle_from_the_leaving_atom": 179}]}, {"point": "the products' complex", "molecules": "SiH₃SO₇⁻ + SiH₆N⁺ + 3 H₂O", "free_energy_at_25_C_kJ_per_mol": {"ωB97M-V": -42.7, "PBE0-D3(BJ)": -42.6, "r²SCAN-D4": -43.9, "LC-ωPBE-D3(BJ)": -41.8, "ωB97M-V in C-PCM": -56.9}, "energy_without_thermal_terms_by_ωB97M-V_kJ_per_mol": -110.5, "centre": "Si2", "centre's_charge": 1.94, "centre's_neighbours": [{"atoms": "Si2–N5", "group": "NH₃(Si), which leaves", "length_ang": 4.265, "bond_order": 0, "charge": -0.79, "hydrogen_bonds_accepted": 0}, {"atoms": "Si2–O1", "group": "OH", "length_ang": 1.63, "bond_order": 0.76, "charge": -0.91, "hydrogen_bonds_accepted": 0}, {"atoms": "Si2–O3", "group": "OH", "length_ang": 1.619, "bond_order": 0.79, "charge": -0.94, "hydrogen_bonds_accepted": 0}, {"atoms": "Si2–O4", "group": "OH", "length_ang": 1.612, "bond_order": 0.81, "charge": -0.93, "hydrogen_bonds_accepted": 0}, {"atoms": "Si2–O9", "group": "O(S)", "length_ang": 1.681, "bond_order": 0.62, "charge": -0.96, "hydrogen_bonds_accepted": 0}]}], "barrier": {"at_25_C_kJ_per_mol": {"ωB97M-V": 29.0, "PBE0-D3(BJ)": 29.0, "r²SCAN-D4": 25.9, "LC-ωPBE-D3(BJ)": 29.6, "ωB97M-V in C-PCM": 29.7}, "range_over_the_methods_kJ_per_mol": 3.8, "that_range_as_percent_of_ωB97M-V's_barrier": 13, "by_ωB97M-V_it_runs": "from the separate reactants to saddle 1", "its_parts_by_ωB97M-V_kJ_per_mol": {"energy_in_a_vacuum": -108.3, "the_continuum": 59.5, "zero_point_energy": 17.4, "thermal_enthalpy": -4.3, "minus_T_times_entropy": 64.7}, "the_same_rise_by_the_structures'_B3LYP-D4_kJ_per_mol": 24.8}, "rates": [{"celsius": 25, "barrier_by_ωB97M-V_kJ_per_mol": 29.0, "log10_of_the_rate_per_second_with_1_mol_per_L_of_etchant_with_its_parts_together": {"ωB97M-V": 7.7, "PBE0-D3(BJ)": 7.7, "r²SCAN-D4": 8.3, "LC-ωPBE-D3(BJ)": 7.6, "ωB97M-V in C-PCM": 7.6}}, {"celsius": 80, "barrier_by_ωB97M-V_kJ_per_mol": 41.0, "log10_of_the_rate_per_second_with_1_mol_per_L_of_etchant_with_its_parts_together": {"ωB97M-V": 6.8, "PBE0-D3(BJ)": 6.8, "r²SCAN-D4": 7.3, "LC-ωPBE-D3(BJ)": 6.7, "ωB97M-V in C-PCM": 7.7}}, {"celsius": 160, "barrier_by_ωB97M-V_kJ_per_mol": 58.6, "log10_of_the_rate_per_second_with_1_mol_per_L_of_etchant_with_its_parts_together": {"ωB97M-V": 5.9, "PBE0-D3(BJ)": 5.9, "r²SCAN-D4": 6.3, "LC-ωPBE-D3(BJ)": 5.8, "ωB97M-V in C-PCM": 6.6}}], "net_reaction": {"about": "That bond's reaction with the neutral reagent, between separate molecules in the continuum with no explicit water, each at 1 mol/L but for water, which is pure. Against eight measured equilibria, ωB97M-V's net reactions are 28 kJ/mol (109%) too favourable for the four in which HF replaces a borate's OH, and 6 (47%) off on average for the rest.", "smiles": "O=S(=O)(O)O + O[Si](O)(O)N[SiH3] >> N[SiH3] + O=S(=O)(O)O[Si](O)(O)O", "free_energy_at_25_C_kJ_per_mol": {"ωB97M-V": -23.0, "PBE0-D3(BJ)": -20.9, "r²SCAN-D4": -25.3, "LC-ωPBE-D3(BJ)": -20.6, "CCSD(T)": -23.3, "ωB97M-V in C-PCM": -27.2}, "energy_without_thermal_terms_by_ωB97M-V_kJ_per_mol": -25.7}, "other_saddles_or_held_points": {"about": "These are the structures' own B3LYP-D4 energies, with no thermal terms, above the reactants' complex. None is on the paths above.", "list": [{"between": ["the products' complex", "an adduct"], "is_a_saddle": true, "energy_kJ_per_mol": 46.9, "changing_bonds_ang": ["Si–N 2.48", "O–H 1.47", "O–H 1.05"]}, {"between": ["the reactants' complex", "an adduct"], "is_a_saddle": true, "energy_kJ_per_mol": 65.5, "changing_bonds_ang": ["Si–O 2.03", "O–H 1.18", "O–H 1.23"]}]}, "starts_in_the_search": 10102, "series": ["Si–NHSiH₃, with NH₂ or OH on the centre, in which what changes is the number of OH groups on the centre", "Si–NHSiH₃, with OH or F on the centre, in which what changes is the number of F groups on the centre", "Si(OH)–NHSiH₃, with OH or NHSiH₃ on the centre, in which what changes is the number of NHSiH₃ groups on the centre", "Si(OH)₃ bound to N, in which what changes is the group that leaves", "Si(OH)₃ bound to SiH₃ through a bridge, in which what changes is the bridge", "Si(OH)₃–NHSiH₃ with each etchant"], "structures_ang": {"the separate cluster": ["O 0.000 -0.064 -2.437", "Si -0.489 0.270 -0.905", "O 0.130 1.678 -0.326", "O -2.114 0.338 -1.137", "N 0.019 -0.865 0.258", "Si 0.918 -0.615 1.723", "H 0.947 -0.204 -2.588", "H -0.049 2.507 -0.793", "H -2.675 0.465 -0.358", "H -0.240 -1.836 0.075", "H 2.266 -0.049 1.460", "H 1.068 -1.937 2.377", "H 0.219 0.311 2.650"], "the reactants' complex": ["O -1.140 -1.277 1.607", "Si -1.346 -1.516 0.027", "O -0.208 -2.319 -0.775", "O -2.741 -2.283 -0.282", "N -1.450 0.141 -0.746", "Si -2.664 0.425 -2.086", "O -1.040 2.129 1.270", "S 0.261 2.040 1.933", "O 0.560 0.640 2.307", "O 1.364 2.454 0.873", "O 0.449 2.974 3.021", "O 2.856 -0.835 1.850", "O 2.275 -1.391 -0.703", "O 1.182 0.988 -1.283", "H -0.504 -0.584 1.932", "H 0.749 -2.025 -0.752", "H -3.525 -2.129 0.267", "H -1.582 0.860 0.001", "H -2.435 -0.638 -3.081", "H -2.360 1.767 -2.617", "H -3.998 0.354 -1.466", "H -0.495 0.397 -1.110", "H 3.651 -0.292 1.963", "H 2.104 -0.239 2.066", "H 1.714 0.153 -1.204", "H 2.987 -1.862 -1.162", "H 1.315 1.890 0.028", "H 1.442 1.416 -2.113", "H 2.580 -1.240 0.235"], "saddle 1": ["O 1.183 -0.926 1.028", "Si 0.312 0.440 1.072", "O -1.169 0.435 0.378", "O 1.030 1.868 1.417", "N -0.320 0.184 2.823", "Si -1.849 1.080 3.289", "O -0.936 1.890 -1.767", "S 0.431 1.516 -2.217", "O 0.335 0.494 -3.307", "O 1.182 2.679 -2.683", "O 1.138 0.870 -1.047", "O 2.443 -1.512 -1.306", "O -1.634 -2.049 -0.814", "O 0.193 -1.924 -2.597", "H 1.685 -1.200 0.226", "H -1.249 0.996 -0.449", "H 1.506 2.283 0.681", "H -0.471 -0.825 2.969", "H -1.849 1.133 4.765", "H -1.762 2.425 2.695", "H -2.975 0.285 2.771", "H 0.438 0.420 3.479", "H 0.189 -0.933 -2.921", "H 2.392 -0.546 -1.470", "H 3.360 -1.787 -1.461", "H -1.594 -1.179 -0.353", "H -2.524 -2.105 -1.194", "H -0.556 -2.008 -1.889", "H 1.072 -2.004 -2.120"], "intermediate 1": ["O 0.548 0.312 -1.025", "Si 1.262 0.302 0.497", "O 2.890 0.518 0.700", "O 0.279 -0.171 1.758", "N 1.672 -1.589 0.174", "Si 2.383 -2.028 -1.438", "O -1.198 2.207 1.792", "S -0.354 2.860 0.783", "O -0.926 2.722 -0.575", "O -0.009 4.233 1.107", "O 0.994 2.071 0.757", "O -3.096 1.180 -1.121", "O -1.774 -0.977 -1.219", "O -1.740 -1.977 1.135", "H 0.173 1.178 -1.278", "H 3.165 1.429 0.879", "H -0.846 -0.593 -1.244", "H 0.817 -2.143 0.313", "H 1.252 -2.279 -2.349", "H 3.238 -0.919 -1.893", "H 3.179 -3.258 -1.234", "H -3.735 1.205 -0.391", "H -0.264 0.563 2.113", "H -2.388 -0.135 -1.184", "H -2.371 1.805 -0.863", "H -1.845 -1.429 -0.293", "H 2.298 -1.894 0.929", "H -2.546 -1.820 1.653", "H -1.057 -1.374 1.514"], "saddle 2": ["O 2.124 -0.071 1.943", "Si 0.948 -0.024 0.809", "O -0.372 -0.946 1.018", "O 1.420 0.223 -0.754", "N 1.880 -2.340 0.211", "Si 0.702 -3.272 -0.698", "O 0.996 3.702 2.004", "S 0.658 2.988 0.790", "O -0.574 3.498 0.162", "O 1.763 2.881 -0.166", "O 0.292 1.513 1.217", "O -2.178 1.811 -0.981", "O -0.736 0.355 -2.475", "O -2.825 0.296 1.050", "H 2.713 -0.837 1.968", "H -1.246 -0.493 1.066", "H -1.114 -0.528 -2.612", "H 2.185 -2.824 1.061", "H 1.339 -4.388 -1.449", "H -0.270 -3.847 0.257", "H 0.026 -2.394 -1.678", "H -2.500 1.231 -0.217", "H 1.724 1.147 -0.889", "H -1.550 2.494 -0.569", "H -1.613 1.203 -1.611", "H 0.078 0.207 -1.936", "H 2.724 -2.106 -0.318", "H -3.591 -0.293 0.945", "H -3.003 0.814 1.853"], "the products' complex": ["O -1.459 2.779 -0.936", "Si -0.149 1.827 -0.750", "O 0.131 0.954 -2.085", "O 1.016 2.851 -0.312", "N -1.654 -2.085 0.038", "Si -3.096 -1.141 -0.587", "O -0.925 -0.626 2.378", "S -0.127 0.533 1.997", "O -0.438 0.670 0.435", "O 1.314 0.272 2.084", "O -0.524 1.777 2.623", "O 0.581 -1.637 -1.598", "O 2.509 -1.505 0.271", "O 3.220 1.919 0.861", "H -2.251 2.404 -1.349", "H 3.295 -1.036 -0.046", "H 1.886 2.537 0.062", "H -1.334 -1.703 0.953", "H -3.977 -2.135 -1.227", "H -2.570 -0.164 -1.553", "H -3.715 -0.509 0.591", "H 0.318 -0.020 -1.985", "H -0.829 -2.026 -0.612", "H -1.861 -3.082 0.182", "H 1.345 -1.636 -0.958", "H 0.825 -2.240 -2.316", "H 2.115 -0.906 0.942", "H 2.707 1.349 1.472", "H 3.646 2.582 1.426"]}, "run_times": ["search by a learned potential (OrbMol-v2) plus a model of solvation (29 atoms): 819 s on 32 vCPUs (Intel Xeon).", "convergence of saddles, with the descents to their ends, by B3LYP-D4 in C-PCM water, in PySCF, 5 runs (29 atoms): 726 to 2,389 s each on 16 vCPUs (AMD EPYC).", "relaxation of the lowest candidates by B3LYP-D4 in C-PCM water, in PySCF, 3 runs (29 atoms): 544 to 706 s each on 16 vCPUs (AMD EPYC).", "vibrations by B3LYP-D4 in C-PCM water, in PySCF, 5 runs (29 atoms): 651 to 1,221 s each on 32 vCPUs (AMD EPYC).", "def2-TZVPD single points in PySCF, in four functionals in SMD water, and in ωB97M-V also in C-PCM and a vacuum, 7 runs (29 atoms): 583 to 1,222 s each on 8 vCPUs (AMD EPYC).", "search by a learned potential (OrbMol-v2) plus a model of solvation, 3 runs (13 to 16 atoms): 52 to 403 s each on 16 vCPUs (AMD EPYC).", "relaxation of the lowest candidates by B3LYP-D4 in C-PCM water, in PySCF, 5 runs (7 to 16 atoms): 19 to 214 s each on 4 vCPUs (AMD EPYC).", "vibrations by B3LYP-D4 in C-PCM water, in PySCF, 3 runs (7 to 13 atoms): 32 to 272 s each on 4 vCPUs (AMD EPYC).", "vibrations by B3LYP-D4 in C-PCM water, in PySCF, 2 runs (13 to 16 atoms): 125 to 191 s each on 16 vCPUs (AMD EPYC, Intel Xeon).", "search by a learned potential (OrbMol-v2) plus a model of solvation, 2 runs (7 atoms): 22 to 141 s each on 4 vCPUs (AMD EPYC).", "def2-TZVPD single points in PySCF, in four functionals in SMD water, and in ωB97M-V also in C-PCM and a vacuum, 5 runs (7 to 16 atoms): 45 to 279 s each on 4 vCPUs (AMD EPYC)."]}